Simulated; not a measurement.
{"material": "amorphous SiO₂/largely crystalline HfO₂ with an oxide layer of 50% Be and 50% La, at 3.6×10¹⁴ cations/cm²", "family": "thinner and thicker dipole layers between amorphous silica and largely crystalline hafnia", "design": {"dopant": "La", "codopant": "Be", "share": 50, "cations": 4}, "added_cations_1e14_per_cm2": {"Be": 1.81, "La": 1.81}, "method": "Learned potentials made this structure. NEP89 quenched the two films, and PET-MAD relaxed them, and then, with every mass set to 25 u, melted the middle of the stack at 5000 K, held it at 3200 K for 4.5 ps, cooled it to 1400 K in 9 ps and then to 100 K, and relaxed it. r²SCAN at 500 eV (PAW, Γ point, dipole correction) then relaxed it for up to 12 steps, towards 0.12 eV/Å. Atoms tagged 0 stayed where the potentials put them, and those tagged 2 moved as one body. The undoped stacks' and crystalline oxides' values were calculated beforehand in the DFT code, with the same PAW files. A threshold shift is the vacuum step of a blank, which is the same stack with a layer of HfO₂, less this stack's. The blank's layer has as many cations as this one. What HSE06 adds to the blank is taken from a blank with eight. No cell was tested for whether bonds still join the silica to the hafnia.", "check_against_measurements": "At this dose the method failed its check. With La, Al and Y, mean shifts from the blank were 0.165 V off, where predicting no shift gives 0.166, though the three came out in the measured order. From the stack with no layer, which wasn't the check's zero, they were 0.05 V off. The measured values were interpolated or scaled from other doses, and the other elements and quantities are unchecked at this one. No measured shift was compared for Be. Measured with La alone, in other stacks: −55 mV for each 10¹⁴/cm² (Suarez-Segovia et al., IEEE Electron Device Letters), and −0.35 V from a cap of unknown dose (Sato et al., VLSI Symposium 2008).", "limits": "There is no silicon channel, gate metal or fixed charge, and the layer was put at the interface by hand. The potentials have no explicit long-range electrostatics. PET-MAD's energies favour large dipoles more than r²SCAN's do, so it probably exaggerates differences between layers. The slab's free faces can set its gap. The melt's height is fixed by an assumed volume for each oxide, which the added thickness mostly repeats.", "note": "This is one small glass. Its step scatters from glass to glass by 0.6 to 1.2 V, depending on the layer, so only the mean of many is a prediction. A state's shares are as the DFT code divides it among the atoms, and another division would give other shares.", "zero_of_the_shifts": "The blank only adds HfO₂ to HfO₂, which should shift nothing, yet its vacuum step lies 0.21 ± 0.05 V from that of the stack with no layer, for an unknown cause. So the zero of these shifts is unsure by about that much, and those from the blank were mostly more negative than the measured ones.", "threshold_shift_of_all_cells_V": {"mean": -0.301, "standard_error": 0.077, "cells": 127, "mean_from_the_stack_with_no_layer": -0.089}, "r2SCAN": {"vacuum_step_hafnia_less_silica_eV": -2.108, "slab_gap_eV": 4.024, "highest_filled_state_shares": {"O": 0.94, "Si": 0.03, "Hf": 0.01, "La": 0.03, "Be": 0.0}, "lowest_empty_state_shares": {"O": 0.43, "Si": 0.0, "Hf": 0.56, "La": 0.01, "Be": 0.0}, "threshold_shift_V": 1.048, "largest_force_left_eV_per_angstrom": 0.081, "dopants": {"Be": {"effective_coordination_number": 2.95, "oxygen_bond_angstrom": 1.528, "share_of_its_oxygens_on_Si": 0.33, "share_of_its_oxygens_on_Hf": 0.83}, "La": {"effective_coordination_number": 4.42, "oxygen_bond_angstrom": 2.405, "share_of_its_oxygens_on_Si": 0.5, "share_of_its_oxygens_on_Hf": 0.5}}, "Si_O_Si_bridges": 42, "oxygens_on_one_Si": 12, "O_O_bonds": 0}, "structure_from_the_learned_potentials": {"cell_angstrom": [10.5, 10.5, 28.0], "elements": "O O Si O O O O Si Si O O Si O O O Si O O Si Si Si O O Si O O O Si O O Si Si O O O O O Si Si O O O Si Si O O Si O O Si O O O O O O O O O Si O Si Si O O O O Si Si O O Si Hf O O O Hf Hf O O O Hf O Hf O Hf Hf O O Hf Hf O O O O Hf O O O O Hf Hf O Hf Hf O O O O O O O O O Hf Hf Hf Hf O O O O O Hf O O Hf O O O O Hf O O O Hf Hf O O O Hf O O O La Be O O O La O Be O", "tags": "100010111010110001101101111100110011101101010001000101011110010100001000112212121111212222222122211212122112112211121222122111111112122211221221111111111", "positions_angstrom": [[1.232, 1.564, 9.688], [0.514, 7.755, 8.238], [7.578, 5.099, 6.276], [5.448, 2.96, 7.631], [10.091, 6.38, 14.346], [6.96, 9.418, 6.059], [0.182, 7.949, 12.219], [9.067, 4.945, 10.645], [2.574, 0.583, 9.678], [1.35, 4.02, 5.692], [8.951, 7.044, 16.576], [0.034, 3.964, 6.677], [0.468, 2.013, 12.236], [3.789, 3.055, 16.514], [3.249, 5.728, 5.922], [6.077, 6.374, 8.53], [7.47, 6.648, 5.703], [9.655, 6.15, 9.739], [0.803, 2.669, 10.807], [3.808, 7.034, 6.687], [6.46, 3.344, 10.529], [9.074, 5.578, 12.154], [5.039, 7.69, 5.858], [9.019, 10.378, 14.864], [0.984, 5.338, 12.465], [10.034, 3.642, 10.431], [7.338, 2.132, 9.965], [6.092, 6.995, 11.757], [6.71, 7.757, 7.963], [0.316, 5.029, 7.868], [7.887, 0.709, 9.482], [3.722, 6.648, 13.312], [4.504, 6.445, 8.06], [2.979, 3.756, 7.763], [7.54, 4.54, 10.377], [2.735, 0.107, 11.191], [0.326, 5.792, 18.492], [4.164, 3.02, 8.588], [10.319, 6.498, 12.71], [9.928, 8.993, 14.894], [4.05, 3.232, 5.44], [1.79, 6.041, 9.892], [5.555, 2.891, 6.024], [10.077, 7.511, 15.494], [9.461, 0.794, 8.87], [3.743, 1.508, 8.996], [9.966, 0.881, 7.341], [8.07, 10.263, 10.785], [0.534, 10.145, 7.028], [2.902, 4.169, 6.172], [2.411, 9.718, 8.768], [5.988, 6.627, 10.154], [6.595, 4.036, 5.512], [6.141, 2.942, 12.09], [0.008, 2.388, 7.064], [2.688, 7.581, 14.133], [7.178, 8.19, 11.977], [5.932, 0.164, 12.283], [3.382, 5.801, 11.938], [0.559, 6.25, 8.879], [9.084, 4.483, 6.111], [7.268, 9.806, 12.154], [1.488, 8.949, 7.682], [4.983, 3.684, 9.884], [8.576, 0.774, 6.531], [6.12, 1.372, 5.849], [6.996, 5.216, 7.812], [7.029, 0.372, 6.785], [2.087, 5.206, 11.255], [2.605, 8.134, 6.796], [6.599, 0.377, 8.41], [6.583, 7.89, 6.339], [5.669, 4.227, 13.765], [2.819, 1.827, 18.894], [6.504, 5.495, 22.552], [1.585, 0.247, 20.746], [4.431, 3.33, 18.414], [2.696, 8.994, 21.028], [8.127, 10.147, 13.521], [9.362, 3.745, 20.548], [6.278, 7.002, 16.886], [1.911, 5.992, 17.349], [9.069, 4.031, 16.685], [9.596, 3.538, 18.446], [4.062, 1.997, 22.517], [2.759, 8.878, 15.732], [0.11, 0.243, 22.133], [4.115, 0.247, 20.552], [9.311, 1.996, 22.508], [2.699, 1.996, 21.037], [7.946, 5.494, 21.024], [9.309, 5.499, 22.504], [6.506, 8.99, 22.553], [2.185, 2.592, 14.632], [1.253, 1.995, 22.56], [5.361, 0.241, 22.137], [4.113, 3.744, 20.553], [5.506, 1.723, 18.434], [1.558, 4.612, 16.053], [6.832, 3.742, 20.745], [4.944, 6.941, 18.303], [5.359, 7.242, 22.131], [10.028, 1.088, 14.564], [5.36, 3.743, 22.138], [7.948, 1.994, 21.03], [5.512, 8.777, 18.789], [3.192, 5.373, 18.776], [1.582, 3.745, 20.747], [4.167, 5.412, 14.309], [10.459, 9.394, 18.334], [9.36, 7.243, 20.541], [6.832, 0.243, 20.743], [8.274, 5.595, 18.836], [2.802, 9.387, 18.886], [8.829, 0.237, 18.266], [0.107, 3.744, 22.136], [3.628, 1.284, 15.183], [2.696, 5.496, 21.03], [1.252, 5.497, 22.554], [9.364, 0.248, 20.546], [2.893, 10.24, 14.17], [4.11, 7.242, 20.547], [6.505, 1.991, 22.557], [4.614, 10.424, 18.507], [0.985, 7.619, 16.354], [10.486, 1.718, 18.124], [1.462, 0.312, 18.312], [8.173, 2.112, 18.906], [5.737, 4.849, 18.116], [3.477, 7.362, 16.994], [6.872, 4.406, 15.228], [0.107, 7.244, 22.128], [8.116, 8.936, 18.928], [1.579, 7.245, 20.736], [4.062, 8.992, 22.503], [7.946, 8.993, 21.023], [7.344, 5.373, 16.899], [1.761, 0.025, 16.435], [6.83, 7.244, 20.735], [1.254, 8.991, 22.553], [9.523, 7.434, 18.51], [9.311, 8.995, 22.498], [4.061, 5.497, 22.508], [5.033, 2.108, 14.061], [0.01, 3.267, 14.34], [2.647, 3.645, 15.661], [8.36, 0.06, 16.345], [4.831, 7.621, 12.619], [4.275, 10.239, 16.474], [1.104, 10.128, 12.61], [2.138, 3.639, 10.888], [5.659, 1.553, 12.727], [6.352, 5.612, 12.558]]}, "structure_after_r2SCAN": {"cell_angstrom": [10.5, 10.5, 28.0], "elements": "O O Si O O O O Si Si O O Si O O O Si O O Si Si Si O O Si O O O Si O O Si Si O O O O O Si Si O O O Si Si O O Si O O Si O O O O O O O O O Si O Si Si O O O O Si Si O O Si Hf O O O Hf Hf O O O Hf O Hf O Hf Hf O O Hf Hf O O O O Hf O O O O Hf Hf O Hf Hf O O O O O O O O O Hf Hf Hf Hf O O O O O Hf O O Hf O O O O Hf O O O Hf Hf O O O Hf O O O La Be O O O La O Be O", "tags": "100010111010110001101101111100110011101101010001000101011110010100001000112212121111212222222122211212122112112211121222122111111112122211221221111111111", "positions_angstrom": [[1.231, 1.53, 9.631], [0.514, 7.755, 8.238], [7.578, 5.099, 6.276], [5.448, 2.96, 7.631], [10.264, 6.27, 14.281], [6.96, 9.418, 6.059], [0.249, 7.89, 12.171], [9.11, 4.912, 10.617], [2.583, 0.579, 9.659], [1.35, 4.02, 5.692], [9.134, 6.908, 16.49], [0.034, 3.964, 6.677], [0.532, 2.024, 12.173], [3.922, 2.867, 16.43], [3.249, 5.728, 5.922], [6.077, 6.374, 8.53], [7.47, 6.648, 5.703], [9.676, 6.155, 9.753], [0.841, 2.657, 10.73], [3.808, 7.034, 6.687], [6.503, 3.346, 10.463], [9.178, 5.483, 12.147], [5.039, 7.69, 5.858], [9.13, 10.257, 14.786], [1.107, 5.29, 12.377], [10.07, 3.619, 10.351], [7.391, 2.16, 9.877], [6.168, 6.955, 11.737], [6.71, 7.757, 7.963], [0.316, 5.029, 7.868], [7.897, 0.705, 9.46], [3.814, 6.519, 13.241], [4.504, 6.445, 8.06], [2.979, 3.756, 7.763], [7.578, 4.548, 10.344], [2.766, 0.136, 11.176], [0.584, 5.657, 18.385], [4.164, 3.02, 8.588], [10.433, 6.424, 12.645], [10.067, 8.885, 14.825], [4.05, 3.232, 5.44], [1.833, 6.054, 9.847], [5.555, 2.891, 6.024], [10.252, 7.404, 15.413], [9.461, 0.794, 8.87], [3.743, 1.508, 8.996], [9.966, 0.881, 7.341], [8.103, 10.282, 10.773], [0.534, 10.145, 7.028], [2.902, 4.169, 6.172], [2.411, 9.718, 8.768], [5.998, 6.59, 10.149], [6.595, 4.036, 5.512], [6.239, 2.903, 12.018], [0.008, 2.388, 7.064], [2.744, 7.404, 14.062], [7.242, 8.157, 11.908], [5.981, 0.118, 12.261], [3.511, 5.7, 11.84], [0.559, 6.25, 8.879], [9.084, 4.483, 6.111], [7.315, 9.764, 12.119], [1.488, 8.949, 7.682], [5.007, 3.687, 9.87], [8.576, 0.774, 6.531], [6.12, 1.372, 5.849], [6.996, 5.216, 7.812], [7.029, 0.372, 6.785], [2.187, 5.166, 11.156], [2.605, 8.134, 6.796], [6.599, 0.377, 8.41], [6.583, 7.89, 6.339], [5.809, 4.154, 13.694], [3.063, 1.638, 18.774], [6.753, 5.309, 22.414], [1.834, 0.061, 20.608], [4.656, 3.148, 18.279], [2.945, 8.808, 20.89], [8.18, 10.031, 13.497], [9.61, 3.56, 20.409], [6.49, 6.847, 16.753], [2.136, 5.83, 17.207], [9.294, 3.865, 16.532], [9.797, 3.373, 18.307], [4.31, 1.811, 22.378], [2.945, 8.724, 15.618], [0.358, 0.058, 21.995], [4.364, 0.062, 20.414], [9.559, 1.811, 22.369], [2.948, 1.811, 20.899], [8.195, 5.308, 20.886], [9.558, 5.314, 22.365], [6.754, 8.804, 22.414], [2.269, 2.364, 14.584], [1.502, 1.809, 22.422], [5.609, 0.055, 21.999], [4.361, 3.558, 20.415], [5.738, 1.551, 18.292], [1.694, 4.416, 15.983], [7.08, 3.556, 20.607], [5.155, 6.772, 18.155], [5.608, 7.056, 21.992], [10.133, 0.957, 14.448], [5.608, 3.557, 22.0], [8.196, 1.808, 20.892], [5.726, 8.609, 18.656], [3.416, 5.205, 18.634], [1.831, 3.559, 20.608], [4.277, 5.29, 14.233], [10.687, 9.229, 18.216], [9.608, 7.058, 20.403], [7.081, 0.057, 20.604], [8.524, 5.368, 18.704], [3.022, 9.208, 18.747], [9.044, 0.068, 18.162], [0.356, 3.559, 21.997], [3.782, 1.118, 15.059], [2.945, 5.311, 20.892], [1.5, 5.311, 22.416], [9.612, 0.063, 20.407], [3.069, 10.063, 14.058], [4.359, 7.056, 20.408], [6.753, 1.805, 22.418], [4.834, 10.252, 18.353], [1.151, 7.486, 16.287], [10.713, 1.561, 18.008], [1.672, 0.147, 18.198], [8.398, 1.945, 18.773], [5.959, 4.675, 17.977], [3.696, 7.194, 16.844], [7.062, 4.264, 15.121], [0.356, 7.058, 21.989], [8.356, 8.757, 18.802], [1.827, 7.059, 20.597], [4.311, 8.807, 22.364], [8.195, 8.808, 20.884], [7.564, 5.227, 16.78], [1.954, -0.129, 16.323], [7.079, 7.058, 20.597], [1.502, 8.806, 22.414], [9.798, 7.283, 18.383], [9.56, 8.809, 22.36], [4.309, 5.311, 22.37], [5.136, 2.062, 13.978], [0.112, 3.184, 14.278], [2.73, 3.389, 15.625], [8.497, -0.069, 16.27], [4.908, 7.547, 12.617], [4.47, 10.081, 16.336], [1.163, 10.089, 12.592], [2.195, 3.606, 10.757], [5.749, 1.529, 12.647], [6.48, 5.586, 12.54]]}, "run_times": ["melt and quench of 2 cells with the learned potential PET-MAD, 64 runs (153 atoms): 1,815 to 4,744 s each on 4 vCPUs (AMD EPYC, Intel Xeon).", "r²SCAN relaxation, 127 runs (153 atoms): 96 to 649 s each on 16 vCPUs (AMD EPYC, Intel Xeon).", "HSE06 single point, 4 runs (153 atoms): 370 to 755 s each on 16 vCPUs (AMD EPYC, Intel Xeon)."]}